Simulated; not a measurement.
{"formula": "Mg2CrTi3S8", "space_group": "R-3m", "property": "relaxed structure and formation energy", "method": {"name": "r²SCAN", "program": "dft", "known_error": "On magnetic metals in our tests, it missed measured formation enthalpies by 0.08 eV per atom and volumes by 2% on average. Its competing phases and elements may have used any of our builds. Put on one zero, their energies agreed within 0.13 meV per atom in nine of ten, but about one magnetic run in fifty ended in another state."}, "notes": ["A learned potential took the relaxation's first steps, and DFT finished it. No distortion of lower symmetry was looked for, except any that an order of spins or orbitals brings, so the crystal may be unstable against one.", "The hull is built from a list of measured and predicted phases of these elements, in the same method. Most of those were relaxed by a learned potential and then loosely by DFT, which in a few left the potential's cell as it was.", "In our tests the cohesive energies of 22 transition metals missed by 0.4 eV per atom on average, and a compound carries its elements' errors in proportion.", "The states at the Fermi level are averaged over about 0.1 eV.", "A label such as S1 counts that element's sites, in the structure's order.", "Our list of phases has no other structure of this formula, so none was compared.", "The relaxed crystal is itself among the listed phases, one from the Materials Project.", "Without a U, r²SCAN can turn an insulating sulfide or selenide with moments into a metal, as r²SCAN did GaV₄S₈ in our tests, though most such metals had no gap in HSE06 either.", "r²SCAN can give a metal moments that are too large, or that the real one lacks, and can choose the wrong order."], "caution": "Some of these results are doubtful; see the notes after them.", "structure": {"cell": {"a": 7.257, "c": 18.107}, "sites": [["Mg", "6c", 0, 0, 0.3747], ["Cr", "3a", 0, 0, 0], ["Ti", "9d", 0.5, 0, 0.5], ["S", "6c", 0, 0, 0.2412], ["S", "18h", 0.1518, 0.8482, 0.0853]], "relaxed_in": "r²SCAN", "before_relaxation": {"source": "a calculated one from the Materials Project", "space_group": "R-3m", "cell": {"a": 7.245, "c": 18.244}, "sites": [["Mg", "6c", 0, 0, 0.3744], ["Cr", "3a", 0, 0, 0], ["Ti", "9d", 0.5, 0, 0.5], ["S", "6c", 0, 0, 0.2411], ["S", "18h", 0.1509, 0.8491, 0.0858]]}}, "values": {"formation_energy_eV_per_atom": -1.489, "energy_above_hull_meV_per_atom": 61, "cohesive_energy_eV_per_atom": 4.67, "band_gap_eV": 0.0, "states_at_fermi_level_per_eV_per_atom": 0.49, "unenhanced_sommerfeld_coefficient_mJ_per_K2_per_mol_of_atoms": 1.15, "density_g_per_cm3": 3.02, "volume_Å3_per_atom": 19.66, "magnetic_order": "ferromagnetic", "kind_of_order_is_decided_in_this_method": false, "net_moment_μB_per_formula_unit": 6.0, "dimensions_of_bonding": 3, "is_polar": false, "nearest_neighbours_Å": {"Mg–S": 2.42, "Cr–S": 2.46, "Ti–S": 2.49}, "neighbours": {"Mg": "4 S at 2.42 Å [MgS₄ tetrahedron]", "Cr": "6 S at 2.46 Å [CrS₆ octahedron, angles 85 to 95°]", "Ti": "6 S at 2.49 Å [TiS₆ octahedron, angles 83 to 97°]", "S1": "1 Mg at 2.42 Å and 3 Ti at 2.49 Å", "S2": "1 Mg at 2.42 Å, 1 Cr at 2.46 Å and 2 Ti at 2.49 Å"}, "shortest_distances_of_other_pairs_Å": {"Ti–Ti": 3.63, "Cr–Ti": 3.67}, "lowest_mixture_of_other_formulas": [{"formula": "Ti2S3", "space_group": "Cc", "share_of_atoms": 0.536, "formation_energy_eV_per_atom": -1.641, "structure_is_by_analogy": true}, {"formula": "MgCr2S4", "space_group": "Fd-3m", "share_of_atoms": 0.25, "formation_energy_eV_per_atom": -1.248, "structure_is_from": "the Materials Project"}, {"formula": "MgS", "space_group": "Fm-3m", "share_of_atoms": 0.214, "formation_energy_eV_per_atom": -1.677, "structure_is_from": "the Materials Project"}], "energy_above_that_mixture_meV_per_atom": 61}, "notes_on_the_results": {"notes": ["Through its 4 S, Mg shares corners with 3 Cr and 9 Ti. Through its 6 S, Cr shares edges with 6 Ti, and corners with 6 Mg. Through its 6 S, Ti shares edges with 2 Cr and 4 Ti, and corners with 6 Mg.", "The formation energy is relative to hcp Mg, antiferromagnetic bcc Cr, ω-Ti (lower in r²SCAN than its usual form) and orthorhombic S₈.", "The magnetic order is undecided, since the lowest states are too close to rank with confidence."]}, "run_times": {"relaxation_and_ground_state": ["The learned potential PET-OMat, first guess at the structure, which DFT may not use (14 atoms): 13 s on 4 vCPUs (AMD EPYC).", "r²SCAN single point, 5 runs (14 atoms): from 12 s (6×6×6 k-mesh, light settings) to 23 s (4×4×4 k-mesh, spin-polarised, light settings) on 4 vCPUs (AMD EPYC), summing to 85 s.", "r²SCAN single point, 14 runs (spin-polarised): from 8 s (14 atoms, 6×6×6 k-mesh, light settings) to 2.2 min (28 atoms, 192 k-points) on 16 vCPUs (AMD EPYC), summing to 8.9 min.", "r²SCAN relaxation, 3 runs (spin-polarised): from 17 s (14 atoms, 196 k-points, 5 steps) to 4.3 min (56 atoms, 49 k-points, 12 steps) on 16 vCPUs (AMD EPYC), summing to 5.9 min.", "r²SCAN single point with band energies, 2 runs (14 atoms, 400 k-points, spin-polarised): 16 s (bands at 3 k-points) and 20 s (bands at 101 k-points) on 16 vCPUs (AMD EPYC).", "Together these used 4.2 vCPU-hours."]}}